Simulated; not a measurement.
{"formula": "Sr3Gd4O9", "space_group": "R3", "property": "lattice thermal conductivity", "of": {"temperature_K": 600}, "method": {"name": "the phonons' Boltzmann equation with three-phonon, four-phonon and isotope scattering but none by spins, and wave-like tunnelling between branches, on forces from r²SCAN", "program": "The DFT code, phono3py 4.13 and FourPhonon 1.3, with our own scripts for the force constants", "known_error": "In our tests near 300 K, some in PBEsol, crystals that were too anharmonic for this method or had imaginary modes came out at 0.3 to 4 times the measured value."}, "notes": ["The crystal is taken as perfectly ordered, and any mixing of its elements on one kind of site, as in a solid solution, would usually lower the conductivity, and greatly if their masses differ widely.", "The forces are those of the ferrimagnetic state that was calculated, at 0 K. Heat that the spins carry is left out, and so is their scattering of phonons. That scattering would lower the lattice's part, above all where the spins are disordered. In our test at 300 K, MnF₂, MnO and MnTe, and NiO and Fe₂O₃ with a U, came out at 0.7 to 1.4 times their measured conductivities, but Cr₂O₃ at 3.4 times.", "An element's sites are numbered in the order in which the structure lists them.", "Wavevectors q are in the reciprocal axes of the conventional cell.", "The remaining notes are on the crystal's structure and ground state.", "The gap in r²SCAN is typically 20 to 30% too narrow, by our tests.", "r²SCAN can choose the wrong magnetic order, or give one to a crystal that really has none."], "caution": "Some of these results are doubtful; see the notes after them.", "values": {"conductivity_W_per_m_K": null}, "structure": {"cell": {"a": 6.008, "c": 25.688}, "sites": [["Sr", "3a", 0, 0, 0], ["Sr", "3a", 0, 0, 0.1771], ["Sr", "3a", 0, 0, 0.5693], ["Gd", "3a", 0, 0, 0.3076], ["Gd", "3a", 0, 0, 0.4333], ["Gd", "3a", 0, 0, 0.7433], ["Gd", "3a", 0, 0, 0.8717], ["O", "9b", 0.0201, 0.6239, 0.0361], ["O", "9b", 0.0665, 0.3369, 0.9226], ["O", "9b", 0.0713, 0.732, 0.4825]], "relaxed_in": "r²SCAN", "starting_structure": "a guess, made by putting other elements into a known structure and scaling its cell"}, "ground_state": {"method": "r²SCAN", "program": "dft", "energy_above_hull_meV_per_atom": 75, "magnetic_order": "ferrimagnetic", "kind_of_order_is_decided_in_this_method": false}, "notes_on_the_results": {"notes": ["The conductivity isn't settled, since at 600 K the calculated widths of its phonons are on average 11.1% of their frequencies, and we trust this perturbation theory only up to 8%. The fitted force constants give no imaginary phonon.", "The solution itself came to 1.35 W/(m K), as a mean over directions. That and the figures below may be far off, and count as no values. In our tests, crystals that were too anharmonic mostly came out at 0.4 to 0.9 times their measured conductivities, but CuI at 4 times. The force constants were fitted to the forces in 92 randomly displaced supercells, with Born charges found by perturbation theory with PBEsol, on the crystal as relaxed in that.", "By direction, the solution came to 1.37 W/(m K) in the plane of a and b, and 1.30 along c.", "The heat capacity is 2.38 MJ/(m³ K). In displacements as large as classical thermal motion's, the cubic forces are 21% of the harmonic ones. The strongest bonds set that figure, which says little of a loosely held atom. Over all the modes, most of which carry little heat, the phonons' widths are on average 11.1% of their frequencies. Four-phonon collisions make 19% of the scattering of those that carry the heat.", "Half of the heat is carried by phonons below 48 cm⁻¹, and nine tenths below 156, in a spectrum that reaches 639. Half is carried by free paths of over 14 nm, in modes that hold 0.33% of the heat capacity. Half is carried by phonons that are faster than 2.6 km/s, and half by those that live longer than 4.2 ps. These medians follow whichever modes still carry the heat, so more scattering can raise them.", "By frequency, in steps of 50 cm⁻¹ from zero, the shares of the heat are 60, 24, 5, 3, 1 and 1%, with 5% above 300. By branch, counted from the lowest at each wavevector, the first 6 carry 17, 29, 30, 1, 2 and 2%, and the other 42 together 18%.", "These are the 8 modes with the largest shares of the heat on this mesh of 441 wavevectors, each with its number of equivalent wavevectors, its frequency, speed and lifetime, and their joint share: branch 3 at q = (0, 0, 1/3), ×2, 25 cm⁻¹, 5.7 km/s, 35 ps, 9.8%; branch 2 at q = (1/7, 0, 0), ×6, 24 cm⁻¹, 2.6 km/s, 19 ps, 8.2%; branch 3 at q = (1/7, 0, 0), ×6, 48 cm⁻¹, 5.0 km/s, 4.6 ps, 7.8%; branch 3 at q = (1/7, 0, 1/3), ×6, 52 cm⁻¹, 4.9 km/s, 3.2 ps, 4.2%; branch 3 at q = (0, 1/7, 1/3), ×6, 51 cm⁻¹, 4.8 km/s, 3.0 ps, 3.8%; branch 1 at q = (0, 1/7, 1/3), ×6, 26 cm⁻¹, 2.5 km/s, 9.1 ps, 3.2%; branch 2 at q = (0, 1/7, 1/3), ×6, 28 cm⁻¹, 3.0 km/s, 6.1 ps, 3.1%; branch 1 at q = (1/7, 0, 1/3), ×6, 25 cm⁻¹, 2.5 km/s, 8.3 ps, 2.8%. The modes nearest Γ also stand for the longer waves that the mesh misses, so their shares, and those of the lowest frequencies, depend on the mesh. The four-phonon rates are sampled at random, so the lifetime and share of a mode that is scattered mostly that way can be far off.", "It would be 12% higher without four-phonon scattering, the same with one isotope of each element, and the same by relaxation times, which treat every collision as resisting the flow. Tunnelling between modes gives 49% of it, or 0.66 W/(m K), which is left out of the shares of the heat above. Our own correction for the longest sound waves, which phono3py's mesh samples poorly, gives 8% of the conductivity. In grains of 100 nm, whose walls scatter every phonon, it is 1.22 W/(m K), or 90% as much. Of the heat in those grains, tunnelling aside, half is carried below 48 cm⁻¹ and nine tenths below 186, and the lowest three branches carry 71%. With the bulk crystal's tunnelling, the conductivity within such a grain is 1.26 W/(m K) along a, 1.26 along b and 1.13 along c. Tunnelling isn't calculated again for the mean values without four-phonon scattering, with one isotope of each element and in grains, but is held at 0.66 W/(m K).", "By the fitted force constants, the lowest optical mode at Γ is 74 cm⁻¹, moving the atoms mostly along c, with 75% of its kinetic energy on Sr (72% on Sr3) and 20% on Gd (11% on Gd4); and the lowest mode of the waves that double the cell, at q = (0, 0, 3/2), is 37 cm⁻¹, moving the atoms mostly perpendicular to c, with 52% of its kinetic energy on Gd (29% on Gd4 and 18% on Gd1), 32% on Sr (14% on Sr3 and 13% on Sr2) and 16% on O. Under 40 cm⁻¹ the fit can be off by tens of cm⁻¹, and can hide a weak instability.", "At 600 K its phonons are strongly damped. Heat then also shifts their frequencies, which is left out, and can change the value by a third or more.", "A separate calculation of its harmonic spectrum, by frozen waves, found no imaginary mode at its own wavevectors.", "The remaining notes are on the crystal's structure and ground state.", "The magnetic order is undecided, since the lowest states are too close to rank with confidence. Its opposed Gd moments are equal, as in an antiferromagnet, and it counts as ferrimagnetic only because no symmetry relates their sites."]}, "run_times": {"this_property": ["Drawing of randomly displaced supercells: 2 s on 4 vCPUs (Intel Xeon).", "r²SCAN single point, 96 runs (spin-polarised): from 12 s (48 atoms, 4 k-points) to 95 s (80 atoms, 2×2×2 k-mesh) on 16 vCPUs (AMD EPYC), summing to 51 min.", "PBEsol single point (16 atoms, 32 k-points, spin-polarised): 15 s on 4 vCPUs (AMD EPYC).", "PBEsol single point (16 atoms, 196 k-points, spin-polarised): 15 s on 16 vCPUs (AMD EPYC).", "PBEsol relaxation (16 atoms, 32 k-points, spin-polarised, 7 steps): 23 s on 4 vCPUs (AMD EPYC).", "PBEsol single point with band energies, 2 runs (16 atoms, 196 k-points, spin-polarised): 25 s (bands at 51 k-points) and 50 s (bands at 25 k-points) on 16 vCPUs.", "PBEsol DFPT permittivity and Born charges with their ground state (16 atoms, 81 k-points, 200-point k-mesh for the field's response in a reduced basis, spin-polarised): 5.1 min on 16 vCPUs (AMD EPYC).", "phono3py and FourPhonon, phonon Boltzmann transport with three-phonon scattering and randomly sampled four-phonon processes, after a fit of force constants to given forces (16 atoms, 441 three-phonon q-points): 4.6 min on 16 vCPUs (Intel Xeon).", "Together these used 17 vCPU-hours."]}}